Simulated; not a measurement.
{"formula": "Tb3Ir2Ge3", "space_group": "Cmcm", "property": "optical response and colour of a metal", "method": {"name": "r²SCAN", "program": "our DFT code", "known_error": "In our tests on 21 metals, its reflectance near 633 nm missed the measured one by 4 percentage points in the median, but by 19 to 28 in copper, TiN and AuAl₂, and in an earlier test by 38 in VN."}, "notes": ["The spectrum is that of independent particles, without local fields or spin–orbit coupling. The free electrons' damping isn't calculated, but taken as 0.1 eV. The transitions between bands are smeared by 0.1 eV, and their lifetimes, which would smooth peaks and dips, are left out.", "A reflectance is a flat surface's at normal incidence, and the colour is that of its mirror reflection in daylight. They and ε are means over polarisations. The film is free-standing and has that mean ε, and the sunlight is AM1.5G. The sphere is far smaller than the wavelength, and a value for a range is a mean over photon energy.", "The 4f electrons of Tb are held in the core, so every transition from or to them is missing.", "The lowest plasmon is taken as the first energy at which ε₁ rises through zero with an ε₂ under 2, or under 5 if that zero is sharp. The strongest peak of energy loss can lie far higher. Over 8 eV ε₁ often grazes zero, so the plasmon can be many eV wide, and another zero could have counted. Its energy hasn't been tested against measurement.", "The remaining notes are on the crystal's structure and ground state.", "Tb is calculated as trivalent, with its 4f electrons held in the core, so their moment and levels are left out. Its PAW file is pslibrary's, regenerated with an added f projector that was set by agreement with VASP.", "The ground state's values with spin–orbit coupling are our DFT code's without it, plus the changes that VASP finds in r²SCAN, since our DFT code can't add it with our PAW files that hold 4f electrons in the core."], "structure": {"cell": {"a": 4.298, "b": 10.496, "c": 14.32}, "sites": [["Tb", "4c", 0, 0.1414, 0.25], ["Tb", "8f", 0, 0.4149, 0.1098], ["Ir", "8f", 0, 0.3001, 0.6022], ["Ge", "4c", 0, 0.8414, 0.25], ["Ge", "8f", 0, 0.1254, 0.0353]], "relaxed_in": "r²SCAN", "starting_structure": "a calculated one from the Materials Project"}, "values": {"unscreened_plasma_energy_of_free_electrons_eV": 3.01, "least_unscreened_plasma_energy_over_polarisations_eV": 2.36, "polarisation_of_plasmon_and_onset": "along a", "lowest_plasmon_eV": 16.17, "interband_onset_eV": null, "reflectance_percent": {"450 nm": 44, "550 nm": 40, "633 nm": 46, "650 nm": 47}, "permittivity_at_633_nm": {"ε1": 2.2, "ε2": 15}, "interband_ε2": {"0.5 eV": 42, "0.75 eV": 39, "1 eV": 22, "1.25 eV": 21, "1.5 eV": 18, "2 eV": 14, "3 eV": 13, "5 eV": 9.2}, "colour_CIELAB": {"L*": 71, "a*": 4, "b*": -2, "C*": 5}, "sunlight_absorbed_by_an_opaque_piece_percent": 50, "daylight_through_a_10_nm_film_percent": 34, "width_of_hyperbolic_range_eV": 0.0, "absorption_of_a_small_sphere_in_water_um2_per_um3": {"400 to 700 nm": 14, "700 to 1350 nm": 6.6}, "mean_interband_ε2_from_800_to_2500_nm": 28}, "ground_state": {"method": "r²SCAN", "program": "our DFT code", "energy_above_hull_meV_per_atom": 3, "magnetic_order_without_4f_moments": "none"}, "notes_on_the_results": {"notes": ["The free electrons' plasma energy is 3.01 eV (4.0 along a, 2.4 along b and 2.4 along c). The plasmon is given for light polarised along a, where the crystal conducts best. That polarisation's ε₁ first rises through zero at 1.54 eV, but with an ε₂ of 17 that is too damped to count as a plasmon. The lowest zero that is sharp, or has little loss, is the plasmon at 16.17 eV.", "For light polarised along a, the ε₂ of the transitions between bands is already over 1 at 0.3 eV, the lowest energy that is looked at, so no onset is given. A clear window, in which it stays under 1 just above the plasmon, is looked for only where the plasmon lies under 5 eV.", "At 633 nm, by axis, ε is −0.59 + 15i along a, 4.1 + 12i along b and 3.1 + 17i along c. Depending on the polarisation, it reflects 49% along a, 40% along b and 49% along c, a contrast of 9 points.", "The absorption of a small sphere of it in water has no strong, clear peak between 0.5 and 5 eV, but rises to 48 μm² per μm³ by 5 eV. The sphere's plasmon needs ε₁ near −3.5 and a small ε₂.", "From 0.32 eV to 1.60 eV, ε₁ is negative for one polarisation and positive for another, and that is the widest of several such stretches. But to count as hyperbolic it has to be larger in size than ε₂ in both, and no such range is 0.05 eV wide. Within that stretch it comes nearest at 0.52 eV, where ε is −34 + 51i along a, 19 + 50i along b and 2.9 + 43i along c."]}, "run_times": {"this_property": ["Our DFT code, r²SCAN single point with independent-particle optics (16 atoms, 240 k-points, 120-point k-mesh for the optics, 254 bands, k·p interpolation between the k-points): 72 s on 16 vCPUs (AMD EPYC)."]}}